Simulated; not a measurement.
{"formula": "BaScAsH2", "space_group": "Cmcm", "property": "spin–orbit splittings at the band edges", "method": {"name": "r²SCAN with spin–orbit coupling", "program": "dft", "known_error": "In our tests on 11 semiconductors with no atom heavier than tellurium, r²SCAN's split-off energies were typically 5% under the measured ones (in Carrier and Wei, arXiv:cond-mat/0403409), while its gaps are usually too narrow, and its spin splittings have had only one test against measurement (Sakano et al., arXiv:1205.3005)."}, "notes": ["The bands, and so the gap, were made self-consistent with spin–orbit coupling, with no atom moved.", "The crystal has an inversion, which with time reversal keeps every level twofold, so no band's spins are split.", "Coordinates of k are in the reciprocal axes of the conventional cell."], "caution": "The crystal's structure or ground state is in some doubt; see the notes after the results.", "values": {"r²SCAN_gap_without_the_coupling_eV": 0.15, "r²SCAN_gap_with_the_coupling_eV": 0.12, "valence_top_at": "zone-boundary point k = (0, 1, 0)", "conduction_bottom_at": "zone-boundary point k = (0, 1, 0)", "valence_spin_splitting_meV": 0, "valence_spin_splitting_coefficient_α_eV_Å": 0, "conduction_spin_splitting_meV": 0, "conduction_spin_splitting_coefficient_α_eV_Å": 0}, "structure": {"cell": {"a": 3.973, "b": 12.603, "c": 7.516}, "sites": [["Ba", "4c", 0, 0.269, 0.25], ["Sc", "4a", 0, 0, 0], ["As", "4c", 0, 0.5407, 0.25], ["H", "8f", 0, 0.1578, 0.5542]], "relaxed_in": "r²SCAN", "starting_structure": "a calculated one from the Alexandria database"}, "ground_state": {"method": "r²SCAN", "program": "dft", "energy_above_hull_meV_per_atom": 0, "magnetic_order": "none"}, "notes_on_the_results": {"notes": ["Without the coupling, neither edge is a threefold level that lies clear of the other bands, so no split-off energy is given.", "The remaining notes are on the crystal's structure and ground state.", "In r²SCAN, a gap as narrow as this crystal's is often half the real one, or less."]}, "run_times": {"this_property": ["r²SCAN+SOC single point with band energies (10 atoms, 96 k-points, with a search for the band edges over many further k-points): 15 s on 16 vCPUs (AMD EPYC)."]}}